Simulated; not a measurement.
{"formula": "Co3Rh5", "space_group": "Cmmm", "property": "magnetic ground state among collinear orders", "method": {"name": "r²SCAN", "program": "dft", "known_error": "On metals of V to Ni other than oxides and halides in our tests, it told rightly whether a magnet has a net moment or is an antiferromagnet in 82 of 96, made strong magnets' net moments 14% too large on average, and gave moments to 13 of 22 that have no magnetic order. Its competing phases and elements may have used any of our builds. Put on one zero, their energies agreed within 0.13 meV per atom in nine of ten, but about one magnetic run in fifty ended in another state."}, "notes": ["The moments are spins alone, and a site's is that within a sphere whose radius is about 0.4 of its atom's shortest bond.", "A label such as Co1 counts that element's sites, in the structure's order.", "Moments that are too large can reverse the polarisation's sign, as they do in iron.", "r²SCAN puts the magnetic metals Cr, Fe and Co too low in energy beside many of their compounds, so one that has been made can seem unstable, most of all where that element is among its competing phases.", "In our tests r²SCAN made most magnetic metals' net moments too large, a few by over half. A weak moment can be several times too large, and even a large one may not be real."], "caution": "Some of these results are doubtful; see the notes after them.", "structure": {"cell": {"a": 7.371, "b": 7.553, "c": 3.736}, "sites": [["Co", "2a", 0, 0, 0], ["Co", "4j", 0, 0.2485, 0.5], ["Rh", "2b", 0.5, 0, 0], ["Rh", "4e", 0.25, 0.25, 0], ["Rh", "4h", 0.2424, 0, 0.5]], "relaxed_in": "r²SCAN", "starting_structure": "a calculated one from the Alexandria database"}, "values": {"magnetic_order": "ferromagnetic", "kind_of_order_is_decided_in_this_method": true, "net_moment_μB_per_formula_unit": 9.73, "magnetisation_T": 1.09, "site_moments_μB": {"Co1": 2.18, "Co2": 2.26, "Rh1": 0.59, "Rh2": 0.74, "Rh3": 0.71}, "spin_polarisation_at_fermi_level_percent": -30, "list_of_orders": [{"order": "parallel spins", "energy_meV_per_magnetic_atom": 0}, {"order": "spins opposed in none of the Co1–Co2 pairs at 2.65 Å, half of the Co2–Co2 pairs at 3.69 Å and none of the Co1–Co1 pairs at 3.74 Å", "energy_meV_per_magnetic_atom": 54}, {"order": "spins opposed in none of the Co1–Co2 pairs at 2.65 Å, all of the Co2–Co2 pairs at 3.69 Å and none of the Co1–Co1 pairs at 3.74 Å", "energy_meV_per_magnetic_atom": 89}, {"order": "spins opposed in all of the Co1–Co2 pairs at 2.65 Å, none of the Co2–Co2 pairs at 3.69 Å and none of the Co1–Co1 pairs at 3.74 Å", "energy_meV_per_magnetic_atom": 122}]}, "ground_state": {"method": "r²SCAN", "program": "dft", "energy_above_hull_meV_per_atom": 57}, "notes_on_the_results": {"notes": ["By their coarse meshes of k-points, the list's energies can be several meV off.", "The polarisation is averaged over about 0.1 eV, and is negative since it favours the minority spin.", "This is the lowest state found from 16 collinear starts. The list's distances and energies, per Co, are from rougher runs with fewer k-points, on the structure relaxed from parallel spins. With the two compared states relaxed and with the full k-points, the best other state lies 56 meV per Co higher. The list leaves out further states, from +96 up.", "The ground state leaves out spin–orbit coupling, which is strong on Rh, and can change or remove the moments, and with them the order and any gap."]}}